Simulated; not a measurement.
{"formula": "Cu2MgV2O8", "space_group": "P2_1/c", "property": "electronic permittivity and Born charges", "method": {"name": "HSE06 perturbation theory, with the ions held, on the structure from r²SCAN, in its magnetic order", "program": "dft", "known_error": "In our tests of HSE06 on 15 magnetic insulators, beside four in which it gave no value or didn't finish, the electronic permittivity was typically 6% from the measured one, and no crystal's mean error was much over 10%, except in two compounds of Eu, whose values were 20 and 51% too high."}, "notes": ["The indices and the reflectance, at normal incidence, hold well below the gap and above the vibrations, and the polarisability is by Clausius and Mossotti's relation. A single permittivity is a mean over directions, and the single index and the reflectance follow from the mean electronic permittivity. The principal indices are listed lowest first, and the birefringence is their spread.", "Tensors have x along a and y in the plane of a and b, and a Born tensor is that of the atom at its site's listed position, with a row for each direction of the field. An element's sites are numbered in the structure's order.", "The structure's stability wasn't tested in HSE06.", "The remaining notes are on the crystal's structure and ground state.", "r²SCAN can choose the wrong magnetic order, or give one to a crystal that really has none."], "caution": "Some of these results are doubtful; see the notes after them.", "structure": {"cell": {"a": 6.433, "b": 8.231, "c": 11.61, "beta": 90.19}, "sites": [["Cu", "4e", 0.1234, 0.0573, 0.3733], ["Cu", "4e", 0.2636, 0.686, 0.3729], ["Mg", "4e", 0.3874, 0.1622, 0.9506], ["V", "4e", 0.1085, 0.5862, 0.633], ["V", "4e", 0.396, 0.0392, 0.6543], ["O", "4e", 0.0081, 0.0991, 0.1404], ["O", "4e", 0.0787, 0.2171, 0.915], ["O", "4e", 0.1623, 0.5121, 0.0972], ["O", "4e", 0.1862, 0.6316, 0.774], ["O", "4e", 0.3095, 0.5757, 0.5295], ["O", "4e", 0.3767, 0.0382, 0.7986], ["O", "4e", 0.4166, 0.1051, 0.3844], ["O", "4e", 0.4629, 0.2324, 0.6057]], "relaxed_in": "r²SCAN", "starting_structure": "a measured one from the Crystallography Open Database"}, "values": {"electronic_permittivity": 4.06, "refractive_index": 2.01, "principal_refractive_indices": [1.983, 1.988, 2.069], "birefringence": 0.086, "reflectance_below_the_gap": 0.113, "electronic_polarisability_Å3_per_formula_unit": 18.5, "electronic_permittivity_tensor": [[4.27, 0, -0.07], [0, 3.95, 0], [-0.07, 0, 3.95]], "born_charges_e": [{"site": "Cu1", "mean": 2.35, "tensor": [[2.96, -0.05, 0.01], [-0.23, 2.17, 0.46], [-0.07, 0.36, 1.9]]}, {"site": "Cu2", "mean": 2.41, "tensor": [[2.31, 0.13, -0.15], [1.02, 2.4, -0.09], [-0.04, -0.33, 2.54]]}, {"site": "Mg", "mean": 2.56, "tensor": [[2.57, 0.22, -0.03], [0.36, 2.45, 0.18], [0.07, 0.01, 2.65]]}, {"site": "V1", "mean": 4.03, "tensor": [[3.75, 0.2, -0.07], [-0.36, 3.92, -0.16], [-0.64, 0.19, 4.43]]}, {"site": "V2", "mean": 4.1, "tensor": [[4.63, 0.33, -0.4], [0.1, 3.77, -0.29], [0.26, -0.08, 3.91]]}, {"site": "O1", "mean": -1.66, "tensor": [[-1.4, 1.07, 0.02], [1.34, -2.73, -0.06], [0.07, -0.14, -0.86]]}, {"site": "O2", "mean": -1.86, "tensor": [[-2.08, -0.97, -0.42], [-1.5, -2.53, -0.29], [-0.23, -0.11, -0.98]]}, {"site": "O3", "mean": -2.0, "tensor": [[-3.59, 0.75, -0.96], [0.65, -0.99, 0.19], [-0.67, 0.13, -1.41]]}, {"site": "O4", "mean": -1.89, "tensor": [[-1.13, -0.36, -0.74], [-0.22, -1.41, -0.42], [-0.67, -0.33, -3.12]]}, {"site": "O5", "mean": -2.25, "tensor": [[-2.41, 0.07, 1.26], [-0.05, -1.17, -0.04], [1.42, 0.07, -3.17]]}, {"site": "O6", "mean": -1.82, "tensor": [[-1.06, -0.26, 0.69], [-0.11, -1.09, 0.26], [0.25, 0.15, -3.33]]}, {"site": "O7", "mean": -1.98, "tensor": [[-2.91, 1.17, 0.47], [1.02, -1.87, -0.38], [0.2, -0.42, -1.16]]}, {"site": "O8", "mean": -1.99, "tensor": [[-1.64, -1.13, 0.34], [-0.82, -2.92, 0.78], [0.04, 0.77, -1.41]]}]}, "ground_state": {"method": "r²SCAN", "program": "dft", "energy_above_hull_meV_per_atom": 2, "magnetic_order": "antiferromagnetic"}, "notes_on_the_results": {"notes": ["Where the gap without exact exchange is narrow or closed, as it is here, HSE06's electronic permittivity can be far off.", "The remaining notes are on the crystal's structure and ground state.", "Learned potentials relaxed some other structures of this formula and put them higher, and DFT didn't calculate them, so one may still be lower.", "Without a U, the gap in r²SCAN of a compound with moments on an open d shell can be several times too narrow."]}, "run_times": {"this_property": ["HSE06 single point (104 atoms, 12 k-points, spin-polarised): 13 min on 16 vCPUs (Intel Xeon).", "HSE06 DFPT permittivity and Born charges with their ground state (104 atoms, 12 k-points, further k-points of its own for the field's response, spin-polarised): 2.0 h on 32 vCPUs (Intel Xeon).", "Together these used 69 vCPU-hours."]}}